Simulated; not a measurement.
{"formula": "KLaTiO4", "space_group": "P4/nmm", "property": "effective masses", "method": {"name": "r²SCAN without spin–orbit coupling or phonons, as the bare bands' conductivity masses, averaged over each edge's carriers at 300 K", "program": "The DFT code and BoltzTraP2 26.3.1", "known_error": "We have no test on bands as narrow as its holes', whose masses depend strongly on the functional, and whose real carriers often hop as small polarons, while in our tests the electrons' masses of 12 semiconductors were 8% off HSE06's."}, "notes": ["A carrier's mass is the harmonic mean over directions.", "The distance to the next band is the least at one k-point, among the states within 0.1 eV of the edge.", "Values are capped at 50 mₑ. A heavier mass is only rough, and the interpolation's noise can make it far too light.", "Coordinates of k are in the reciprocal axes of the conventional cell.", "The remaining notes are on the crystal's structure and ground state.", "The gap in r²SCAN is typically 20 to 30% too narrow, by our tests."], "caution": "Some of these results are doubtful; see the notes after them.", "values": {"electron_mass_mₑ": 0.91, "electron_masses_by_direction_mₑ": {"in the ab plane": 0.61, "along c": "over 50"}, "electron_density_of_states_mass_mₑ": 2.4, "effective_density_of_conduction_states_at_300_K_per_cm3": 9.2e+19, "conduction_bottom_at": "Γ", "distance_to_the_next_conduction_band_eV": 0.0, "hole_mass_mₑ": 8.1, "hole_masses_by_direction_mₑ": {"in the ab plane": 5.9, "along c": 29}, "hole_density_of_states_mass_mₑ": 16, "effective_density_of_valence_states_at_300_K_per_cm3": 1.6e+21, "valence_top_at": "near k = (0.22, 0.06, 0.01)", "distance_to_the_next_valence_band_eV": 0.1}, "structure": {"origin_choice": 2, "cell": {"a": 3.834, "c": 13.51}, "sites": [["K", "2c", 0.25, 0.25, 0.0928], ["La", "2c", 0.25, 0.25, 0.3947], ["Ti", "2c", 0.25, 0.25, 0.7592], ["O", "2c", 0.25, 0.25, 0.5688], ["O", "2c", 0.25, 0.25, 0.888], ["O", "4f", 0.75, 0.25, 0.2718]], "relaxed_in": "r²SCAN", "starting_structure": "a measured one from the Crystallography Open Database"}, "ground_state": {"method": "r²SCAN", "program": "dft", "energy_above_hull_meV_per_atom": 0, "magnetic_order": "none"}, "notes_on_the_results": {"notes": ["Electrons, whose edge lies at Γ: 0.61 mₑ in the ab plane and 29000 along c, with a harmonic mean of 0.91. Their density-of-states mass, with all bands and valleys, is 2.38 mₑ. Two bands meet at the edge.", "HSE06 puts the valence top near k = (0.2, 0, 0), so the holes' masses may differ from these."]}, "run_times": {"this_property": ["r²SCAN single point with band energies, 2 runs (14 atoms, 50 k-points): 6 s (bands at 2 k-points) and 11 s (bands at 40 k-points) on 4 vCPUs (AMD EPYC).", "r²SCAN single point with band energies, 4 runs (14 atoms, 50 k-points): from 9 s (bands at 149 k-points) to 16 s (bands at 320 k-points) on 16 vCPUs (AMD EPYC), summing to 51 s.", "BoltzTraP2, band interpolation and Boltzmann transport (14 atoms, 7 bands, 355 irreducible k-points): 7 s on 4 vCPUs (AMD EPYC).", "Together these used 15 vCPU-minutes."]}}